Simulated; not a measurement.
{"formula": "PbCo2SbO6", "space_group": "R3", "property": "relaxed structure and formation energy", "method": {"name": "r²SCAN+U (U = 2.3 eV on Co)", "program": "dft", "known_error": "On oxides and halides with a U in our tests, it missed measured formation enthalpies by 0.03 eV per atom and volumes by 1% on average. Its competing phases and elements may have used any of our builds. Put on one zero, their energies agreed within 0.13 meV per atom in nine of ten, but about one magnetic run in fifty ended in another state."}, "notes": ["A learned potential took the relaxation's first steps, and DFT finished it. No distortion of lower symmetry was looked for, except any that an order of spins or orbitals brings, so the crystal may be unstable against one.", "The values with spin–orbit coupling rest on a further run, with no atom moved and the spins started along c. All the others leave it out. In our tests on four compounds of Pb, formation energies lay 0.12 eV per atom below measured enthalpies on average without the coupling, and 0.03 below with it.", "The hull is built from a list of measured and predicted phases of these elements, in the same method. Most of those were relaxed by a learned potential and then loosely by DFT, which in a few left the potential's cell as it was.", "The energies of the metals with a U, and of O₂, F₂ and Cl₂, each have a shift that is fitted to measured formation enthalpies.", "A label such as Co1 counts that element's sites, in the structure's order.", "The formation energy is relative to fcc Pb, Co's fitted energy, rhombohedral Sb and O₂'s fitted energy.", "Our list of phases has no other structure of this formula, so none was compared.", "Its gap is called direct or indirect in the zone of the magnetic cell, which is 4 times as large as the crystal's primitive cell and folds its bands.", "In our tests on oxides, the gap in r²SCAN with a U missed measured ones by 0.5 eV on average, and was about as often too wide as too narrow.", "r²SCAN+U can choose the wrong magnetic order, or give one to a crystal that really has none."], "caution": "Some of these results are doubtful; see the notes after them.", "values": {"formation_energy_eV_per_atom": -1.405, "energy_above_hull_meV_per_atom": 64, "band_gap_eV": 2.62, "gap_is_direct": false, "least_direct_gap_eV": 2.64, "density_g_per_cm3": 6.56, "volume_Å3_per_atom": 13.74, "magnetic_order": "antiferromagnetic", "kind_of_order_is_decided_in_this_method": true, "net_moment_μB_per_formula_unit": 0.0, "formation_energy_with_spin_orbit_eV_per_atom": -1.366, "band_gap_with_spin_orbit_eV": 2.53, "dimensions_of_bonding": 3, "is_polar": true, "nearest_neighbours_Å": {"Co–O": 1.94, "Sb–O": 2.0, "Pb–O": 2.56}, "neighbours": {"Pb": "6 O (3 at 2.56 and 3 at 2.57 Å)", "Co1": "6 O at 1.94 Å [CoO₆ octahedron, angles 83 to 97°]", "Co2": "6 O (3 at 2.04 and 3 at 2.18 Å) [CoO₆ octahedron, angles 80 to 106°]", "Sb": "6 O (3 at 2.00 and 3 at 2.01 Å) [SbO₆ octahedron, angles 80 to 97°]", "O1": "2 Co at 1.94 and 2.18 Å, 1 Sb at 2.00 Å and 1 Pb at 2.56 Å", "O2": "2 Co at 1.94 and 2.04 Å, 1 Sb at 2.01 Å and 1 Pb at 2.57 Å"}, "shortest_distances_of_other_pairs_Å": {"Co–Sb": 2.99, "Co–Co": 3.0, "Pb–Co": 3.09}, "lowest_mixture_of_other_formulas": [{"formula": "Pb14Sb10O39", "space_group": "Amm2", "share_of_atoms": 0.45, "formation_energy_eV_per_atom": -1.575, "structure_is_by_analogy": true}, {"formula": "Co3O4", "space_group": "Fd-3m", "share_of_atoms": 0.35, "formation_energy_eV_per_atom": -1.309, "structure_is_from": "the Materials Project"}, {"formula": "Co7Sb2O12", "space_group": "C2/c", "share_of_atoms": 0.125, "formation_energy_eV_per_atom": -1.435, "structure_is_from": "the Materials Project"}, {"formula": "CoSb2O6", "space_group": "P4_2/mnm", "share_of_atoms": 0.075, "formation_energy_eV_per_atom": -1.635, "structure_is_from": "the Materials Project"}], "energy_above_that_mixture_meV_per_atom": 64}, "structure": {"cell": {"a": 5.177, "c": 17.758}, "sites": [["Pb", "3a", 0, 0, 0], ["Co", "3a", 0, 0, 0.1741], ["Co", "3a", 0, 0, 0.8242], ["Sb", "3a", 0, 0, 0.5064], ["O", "9b", 0.006, 0.6798, 0.2292], ["O", "9b", 0.0126, 0.3689, 0.7798]], "relaxed_in": "r²SCAN+U (U = 2.3 eV on Co)", "before_relaxation": {"source": "a calculated one from the Alexandria database", "space_group": "R3", "cell": {"a": 5.233, "c": 17.875}, "sites": [["Pb", "3a", 0, 0, 0], ["Co", "3a", 0, 0, 0.1727], ["Co", "3a", 0, 0, 0.8241], ["Sb", "3a", 0, 0, 0.5046], ["O", "9b", 0.0046, 0.6793, 0.2277], ["O", "9b", 0.014, 0.3672, 0.7778]]}}, "notes_on_the_results": {"notes": ["Through its 6 O, Pb shares faces with 2 Co, and corners with 6 Co and 6 Sb. Through its 6 O, each Co shares a face with 1 Pb, edges with 3 Co and 3 Sb, and corners with 3 Pb. Through its 6 O, Sb shares edges with 6 Co, and corners with 6 Pb.", "Occupations of the d shells' natural orbitals, out of 1 for each spin, with U = 2.3 eV on Co: Co1, 0.99 × 3, 0.33 × 2 in both spins; Co2, majority 1.00 × 3, 0.99 × 2 and minority 0.99 × 2, 0.13 × 2, 0.04.", "The electrons with a U may settle in several states, and this is the lowest that a search found in this cell."]}, "run_times": {"relaxation_and_ground_state": ["The learned potential PET-OMat, first guess at the structure, which DFT may not use (10 atoms): 11 s on 4 vCPUs (AMD EPYC).", "r²SCAN+U single point, 4 runs (10 atoms, 81 k-points, spin-polarised): 72 s to 12 min each on 4 vCPUs (Intel Xeon), summing to 28 min.", "r²SCAN+U search for the lowest filling of the orbitals, 3 runs (spin-polarised, light settings): from 12 min (10 atoms, 25 k-points) to 23 min (40 atoms, 6 k-points) on 4 vCPUs (Intel Xeon), summing to 47 min.", "r²SCAN+U single point, 17 runs: from 11 s (10 atoms, 81 k-points, light settings) to 3.9 min (10 atoms, 81 k-points, spin-polarised) on 4 vCPUs (Intel Xeon), summing to 17 min.", "r²SCAN+U single point, 11 runs (spin-polarised): from 17 s (40 atoms, 12 k-points, light settings) to 13 min (40 atoms, 128 k-points) on 16 vCPUs (Intel Xeon), summing to 31 min.", "r²SCAN+U relaxation (10 atoms, 81 k-points, spin-polarised, 8 steps): 13 s on 16 vCPUs (Intel Xeon).", "r²SCAN+U single point with band energies, 3 runs (40 atoms, spin-polarised): from 26 s (12 k-points, bands at 12 k-points) to 5.3 min (128 k-points, bands at 93 k-points) on 16 vCPUs (Intel Xeon), summing to 11 min.", "r²SCAN+U+SOC single point with band energies (40 atoms, 12 k-points, bands at 12 k-points): 2.6 min on 16 vCPUs (Intel Xeon).", "Together these used 18 vCPU-hours."]}}